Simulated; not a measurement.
{"capacitor": "A film of tetragonal (P4mm) PbTiO₃ (001), 17 cation planes thick, ending in TiO₂, at the polar bulk's lattice, between SrO-ended SrRuO₃(001) electrodes", "model": "It's a periodic stack at 0 K, which starts as one domain with abrupt, coherent interfaces, though the search may move their outermost anions. One slab of the electrode joins the film's top to the next image's bottom, which shorts the capacitor. The cell's area is 15.0 Å², each plane has 1 of the film's cations, and the electrodes are strained onto it. All but three planes at each face of the film move sideways as one, so in its middle the octahedra can't tilt, nor the film polarise in its plane. Each electrode is centred on the fourfold axis of a simple perovskite's cell, and the stack is held to whatever symmetry it has.", "method": "Plane-wave PAW DFT in VASP 6.6.1 at 520 eV, with 6 irreducible k-points, Gaussian smearing of 0.15 eV and no spin. For each face the learned potential PET-MAD proposed structures, from the registries that keep a simple perovskite's fourfold axis, at one orientation of the electrode. The whole stack's atoms and its third cell vector were then relaxed in r²SCAN+rVV10, with PET-MAD proposing the steps. Every other method is a single point on that structure. A barrier is the distance from the Fermi level to the film's band edge, extrapolated to its outermost cations along the straight line of the electrostatic potential at its middle's atoms, whose slope is the field. In a polar (001) fluorite that line is fitted with a tail from each face, which falls to 31% a plane, so its field is the one that the middle would have without the faces' distortions. r²SCAN+rVV10's edges are those of a crystal that repeats the film's middle, on a Γ-centred mesh and without spin–orbit coupling. Each other method's edges are those, moved by its difference from r²SCAN+rVV10 in the bulk. r²SCAN+rVV10, PBEsol, LDA and RPBE, whose gaps are too small, are each self-consistent in the whole stack, as is TASK, whose gap is wider. The values with HSE06's edges keep r²SCAN+rVV10's potential and Fermi level in the stack. HSE06's shift of the bulk's edges is calculated with the PAW file Pb_d, and everything else with Pb_d_GW. The polarisation is the Berry phase of the crystal that repeats the middle, and the displacement field adds the electrons' response to the film's field, by PBEsol's optical permittivity. A layer's offset is null where it lacks a fifth or more of the bulk's anions. A contact is a pair within 1.2 times the sum of its covalent radii, and isn't a bond where anions lie between two metals.", "known_errors": "These ideal interfaces miss our marks against measured ones, which are rough, oxidised and full of defects. Our 52 barriers with HSE06's edges are a mean of 0.6 eV (28%) off, counting three that we couldn't calculate as wholly wrong, and their changes between electrodes 0.47 eV (94%), with 71% of signs right. In GaN the Fermi level always came out too near the valence band, by up to 1.2 eV. In our own tests, HSE06 in the whole stack differed from its edges alone by a mean of 0.15 eV, and by up to 0.7 (25%). An electrode twice as thick moved two stacks' barriers by up to 0.07 eV (3%), and Quantum ESPRESSO matched VASP's PBEsol barriers to a mean of 0.01 eV (under 1%). The barriers' changes on switching also miss our mark. Eight are a mean of 0.7 eV (130%) from measured ones, which is worse than guessing no change. SrRuO₃'s screening length on BaTiO₃ is 2.1 and 3.4 times two measured ones. An electrode twice as thick moved two stacks' changes by 0.05 eV (14 and 10%). Faces of nearly the same energy can have very different barriers, and the search can miss a lower one. Between HfO₂, Hf₀.₅Zr₀.₅O₂ and ZrO₂ on one electrode, beyond the usual shift between those films, 30% of the barriers differed by over 0.25 eV (14% of their mean), and the worst by 2.5 eV, which can reverse the change on switching. So such a difference may come from the face that was found, and not from the film or electrode.", "numerical_checks": "The relaxation took 8 DFT points, and left a largest force of 0.018 eV/Å. A single point with spin ended with moments of up to 1.56 µB, on Ru, and an energy 0.719 eV a cell lower. A finer k-mesh moves PBEsol's barriers by up to 0.070 eV (4.2% of its gap), and the voltage across the film from -1.281 to -1.228 V (by 4%). Spin moves r²SCAN+rVV10's barriers by up to 0.232 eV (11.3% of its gap), and the voltage across the film from -1.476 to -1.294 V (by 12%).", "doubts": ["Some of these results are doubtful; see the notes after them."], "the_film's_bulk": {"lattice": "stress-free", "atoms_in_its_cell": 5, "that_cell's_r²SCAN+rVV10_edges_A": [3.879, 3.879, 4.179], "angles_deg": [90.0, 90.0, 90.0], "gaps_eV": {"r²SCAN+rVV10": 2.04, "PBEsol": 1.7, "LDA": 1.64, "RPBE": 1.78, "TASK": 2.55, "HSE06": 2.94}, "the_polar_phase's_r²SCAN+rVV10_polarisation_across_the_film_uC_per_cm2": 91.8, "its_PBEsol_optical_permittivity": 6.77}, "the_electrodes": {"crystal": "cubic perovskite SrRuO₃", "face": "SrO-ended SrRuO₃(001)", "r²SCAN+rVV10_bulk_a_b_c_A": [3.919, 3.919, 3.919], "principal_strains_to_fit_the_film_percent": [-1.0, -1.0], "atomic_planes": 7, "atoms_in_its_first_plane": {"Sr": 1, "O": 1}}, "on_switching": {"about": "The downward state is the upward one inverted. Each electrode keeps one registry in both polarities, but its bonding can change. The effective screening length is ε₀ times the barrier's change over the displacement field's, and is negative where that bonding outweighs the imperfect screening.", "either_electrode": {"electron_barrier_with_the_polarisation_pointing_away_less_towards_it_eV": {"r²SCAN+rVV10": 1.48, "PBEsol": 1.28, "LDA": 1.26, "RPBE": 1.31, "TASK": 1.62, "the_methods_agree_in_sign": "yes", "PBEsol_on_a_finer_k-mesh": 1.23, "r²SCAN+rVV10_with_spin": 1.29}, "r²SCAN+rVV10_effective_screening_length_A": 0.151}}, "polarised_upwards": {"outcome": "It stays polar, with 50% of the bulk's polarisation across its middle.", "between_the_outermost_cation_planes_A": 32.1, "barriers_at_the_bottom_and_top_eV": {"HSE06's edges on r²SCAN+rVV10's line-up": {"for_electrons": [2.0, 0.52], "for_holes": [0.83, 2.3]}, "r²SCAN+rVV10": {"for_electrons": [1.47, 0.0], "for_holes": [0.46, 1.93]}, "PBEsol": {"for_electrons": [1.13, -0.15], "for_holes": [0.45, 1.73]}, "LDA": {"for_electrons": [1.08, -0.18], "for_holes": [0.44, 1.7]}, "RPBE": {"for_electrons": [1.2, -0.12], "for_holes": [0.47, 1.78]}, "TASK": {"for_electrons": [1.71, 0.09], "for_holes": [0.73, 2.35]}, "PBEsol_on_a_finer_k-mesh": {"for_electrons": [1.15, -0.08], "for_holes": [0.44, 1.66]}, "r²SCAN+rVV10_with_spin": {"for_electrons": [1.24, -0.05], "for_holes": [0.69, 1.98]}}, "upward_field_in_the_film_MV_per_cm": {"r²SCAN+rVV10": -4.6, "PBEsol": -4.0, "LDA": -3.9, "RPBE": -4.1, "TASK": -5.1}, "r²SCAN+rVV10_in_the_middle": {"upward_polarisation_of_its_structure_at_no_field_uC_per_cm2": 46.0, "upward_displacement_field_uC_per_cm2": 43.2, "strain_across_the_film_percent": -4.0}, "r²SCAN+rVV10_cation_planes_from_the_bottom": {"height_A": [0.0, 2.04, 4.01, 6.06, 8.02, 10.07, 12.03, 14.08, 16.04, 18.09, 20.06, 22.11, 24.07, 26.12, 28.09, 30.14, 32.1], "cations'_offset_above_their_layer's_anions_A": [0.18, 0.19, 0.17, 0.19, 0.17, 0.19, 0.17, 0.19, 0.17, 0.19, 0.17, 0.19, 0.17, 0.19, 0.17, 0.2, 0.13], "that_offset_in_the_bulk_A": [0.34, 0.47, 0.34, 0.47, 0.34, 0.47, 0.34, 0.47, 0.34, 0.47, 0.34, 0.47, 0.34, 0.47, 0.34, 0.47, 0.34], "states_at_the_Fermi_level_per_eV_and_cation": [0.011, 0.0019, 0.0002, 6e-05, 1.1e-05, 1.5e-06, 4.4e-07, 6.8e-08, 1.9e-07, 4.2e-08, 2.5e-06, 8.2e-07, 4.5e-05, 4.5e-05, 0.00076, 0.0019, 0.028], "cations'_mean_Bader_charge_e": [2.31, 1.44, 2.32, 1.44, 2.32, 1.44, 2.32, 1.44, 2.32, 1.44, 2.32, 1.44, 2.32, 1.44, 2.32, 1.43, 2.29]}, "r²SCAN+rVV10_interfaces": {"bottom": {"outermost_cations_to_the_electrode's_first_plane_A": 2.02, "that_plane's_buckling_A": 0.17, "outermost_non-metals'_heights_beyond_those_cations_A": {"O": [0.18, 0.18]}, "contacts_from_the_film_to_the_electrode": [{"pair": "Ti–O", "per_nm2": 6.6, "shortest_and_mean_A": [2.11, 2.11]}, {"pair": "O–Sr", "per_nm2": 26.6, "shortest_and_mean_A": [2.62, 2.62]}, {"pair": "Ti–Sr", "per_nm2": 26.6, "shortest_and_mean_A": [3.36, 3.36]}, {"pair": "Pb–Sr", "per_nm2": 6.6, "shortest_and_mean_A": [3.98, 3.98]}], "Bader_charge_of_the_electrode's_nearer_half_e_per_nm2": 2.09, "outermost_non-metals'_mean_Bader_charges_e": {"O": -1.29}, "search": "Of 2 structures relaxed on PET-MAD, no other was distinct and low enough to try in DFT."}, "top": {"outermost_cations_to_the_electrode's_first_plane_A": 1.93, "that_plane's_buckling_A": 0.2, "outermost_non-metals'_heights_beyond_those_cations_A": {"O": [-0.13, -0.13]}, "contacts_from_the_film_to_the_electrode": [{"pair": "Ti–O", "per_nm2": 6.6, "shortest_and_mean_A": [1.83, 1.83]}, {"pair": "O–Sr", "per_nm2": 26.6, "shortest_and_mean_A": [2.9, 2.9]}, {"pair": "Ti–Sr", "per_nm2": 26.6, "shortest_and_mean_A": [3.41, 3.41]}, {"pair": "Pb–Sr", "per_nm2": 6.6, "shortest_and_mean_A": [3.98, 3.98]}], "Bader_charge_of_the_electrode's_nearer_half_e_per_nm2": 0.33, "outermost_non-metals'_mean_Bader_charges_e": {"O": -1.29}, "search": "Of 2 structures relaxed on PET-MAD, no other was distinct and low enough to try in DFT."}}, "r²SCAN+rVV10_structure": {"formula": "Ti9O36Pb8Sr4Ru3", "cell_A": [[3.879, 0.0, 0.0], [0.0, 3.879, 0.0], [0.0, 0.0, 48.099]], "atoms_x_y_z_A": "O 1.94 1.94 -6.12; Sr 0.00 0.00 -6.05; O 0.00 1.94 -4.12; O 1.94 0.00 -4.12; Ru 1.94 1.94 -4.04; O 1.94 1.94 -2.11; Sr 0.00 0.00 -1.93; O 1.94 0.00 -0.18; O 0.00 1.94 -0.18; Ti 1.94 1.94 0.00; O 1.94 1.94 1.86; Pb 0.00 0.00 2.04; O 1.94 0.00 3.84; O 0.00 1.94 3.84; Ti 1.94 1.94 4.01; O 1.94 1.94 5.87; Pb 0.00 0.00 6.06; O 1.94 0.00 7.85; O 0.00 1.94 7.85; Ti 1.94 1.94 8.02; O 1.94 1.94 9.88; Pb 0.00 0.00 10.07; O 1.94 0.00 11.86; O 0.00 1.94 11.86; Ti 1.94 1.94 12.03; O 1.94 1.94 13.89; Pb 0.00 0.00 14.08; O 1.94 0.00 15.88; O 0.00 1.94 15.88; Ti 1.94 1.94 16.04; O 1.94 1.94 17.90; Pb 0.00 0.00 18.09; O 1.94 0.00 19.89; O 0.00 1.94 19.89; Ti 1.94 1.94 20.06; O 1.94 1.94 21.92; Pb 0.00 0.00 22.11; O 1.94 0.00 23.90; O 0.00 1.94 23.90; Ti 1.94 1.94 24.07; O 1.94 1.94 25.93; Pb 0.00 0.00 26.12; O 1.94 0.00 27.92; O 0.00 1.94 27.92; Ti 1.94 1.94 28.09; O 1.94 1.94 29.95; Pb 0.00 0.00 30.14; O 1.94 0.00 31.97; O 0.00 1.94 31.97; Ti 1.94 1.94 32.10; O 1.94 1.94 33.93; Sr 0.00 0.00 34.12; O 0.00 1.94 35.91; O 1.94 0.00 35.91; Ru 1.94 1.94 35.99; O 1.94 1.94 37.97; Sr 0.00 0.00 38.04; O 0.00 1.94 39.97; O 1.94 0.00 39.97; Ru 1.94 1.94 40.01"}}, "notes_on_the_results": {"doubts": ["In this stack, spin moves r²SCAN+rVV10's barriers by up to 0.232 eV (11.3% of its gap), and the voltage across the film from -1.476 to -1.294 V (by 12%).", "In this stack, in r²SCAN+rVV10 a band edge at a face is within 0.3 eV of the Fermi level or past it, so carriers may spill into the film and screen it more than they would with the true gap."]}, "run_times": ["r²SCAN+rVV10 relaxation of the film's bulk crystal in VASP (5 atoms): 538 s on 32 vCPUs (AMD EPYC).", "r²SCAN+rVV10, PBEsol, LDA, RPBE, TASK band edges of the film's bulk crystal in VASP (5 atoms): 48 s on 32 vCPUs (AMD EPYC).", "r²SCAN+rVV10, HSE06 band edges of the film's bulk crystal in VASP (5 atoms): 689 s on 32 vCPUs (AMD EPYC).", "r²SCAN+rVV10 Berry phases and PBEsol optical permittivity of the film's bulk crystal in VASP (5 atoms): 880 s on 32 vCPUs (AMD EPYC).", "r²SCAN+rVV10 relaxation of an electrode's bulk crystal in VASP (5 atoms): 482 s on 16 vCPUs (AMD EPYC).", "search for an interface's structure with the learned potential PET-MAD, 2 runs (35 atoms): 51 to 52 s each on 8 vCPUs (AMD EPYC).", "first relaxation of a capacitor with the learned potential PET-MAD (60 atoms): 23 s on 8 vCPUs (Intel Xeon).", "r²SCAN+rVV10 relaxation of a capacitor in VASP, with steps from PET-MAD (60 atoms): 2,165 s on 32 vCPUs (AMD EPYC).", "r²SCAN+rVV10 single point of a capacitor in VASP, with Bader charges by critic2 (60 atoms): 436 s on 32 vCPUs (AMD EPYC).", "PBEsol, LDA, RPBE single points of a capacitor in VASP (60 atoms): 468 s on 32 vCPUs (AMD EPYC).", "PBEsol single point of a capacitor in VASP (60 atoms): 489 s on 32 vCPUs (AMD EPYC).", "r²SCAN+rVV10 single point of a capacitor with spin in VASP (60 atoms): 1,448 s on 32 vCPUs (AMD EPYC).", "TASK single point of a capacitor in VASP (60 atoms): 376 s on 32 vCPUs (AMD EPYC).", "r²SCAN+rVV10 band edges and Berry phase of a crystal that repeats the film's middle in VASP (5 atoms): 114 s on 32 vCPUs (AMD EPYC)."]}